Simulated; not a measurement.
{"subject": "In₂O₃ with B on 3.12% of the In sites (9.5×10²⁰ cm⁻³)", "series": ["Dopants on 3.12% of the In sites of In₂O₃ (9.5×10²⁰ cm⁻³)", "B on In in In₂O₃"], "host": {"name": "In₂O₃", "space_group": "Ia-3", "conventional_vectors_ang": {"a": [0.0, 0.0, -10.157], "b": [0.0, 10.157, 0.0], "c": [10.157, 0.0, 0.0]}, "about": "Its lattice was relaxed beforehand in our DFT code, with r²SCAN.", "conduction_edge_at": "Γ", "valence_edge_at": "0.19 of the way from Γ to H"}, "cell": {"about": "One neutral dopant in a periodic cell with the undoped lattice, so the dopants form an ordered array, all of them substitutional, with no pairs, clusters or compensating defects. It doesn't show whether so much can be dissolved, or how much of it would be active in a real sample. In particular, one neutral dopant can't form a negative DX centre by taking another's electron.", "formula": "In31O48B", "nearest_dopants_apart_ang": 10.2, "vectors_ang": [[10.157, 0.0, 0.0], [0.0, 10.157, 0.0], [0.0, 0.0, 10.157]]}, "structure": {"method": "r²SCAN in VASP 6.6.1 (our patched build), on a k-mesh of 3×3×3, through Γ, with our own optimiser. PBEsol first relaxed 12 starts with no symmetry in a cell of 80 atoms: the dopant on each of the 2 distinct sites, and on the best one or two, with its neighbours moved out or in, with a bond broken in either of two ways, and shaken. r²SCAN then relaxed the lowest few there, each with the symmetry that it nearly had, and the best once more with no symmetry and a bond stretched. A form with less symmetry is taken only if it's lower by about 0.03 eV. In r²SCAN, a dopant whose valence differs from the replaced atom's began with a moment, and unless one is given lost it, or was lower without it. A hybrid's own relaxation, which wasn't run, might trap a carrier that this leaves free.", "site": "In 24d, beside 6 O", "point_group": "1", "keeps_the_site's_symmetry": false, "dopant's_move_ang": 1.06, "bonds_ang": ["O 1.396", "O 1.409", "O 1.416", "O 3.075", "O 3.104", "O 3.389"], "the_replaced_atom's_bonds_ang": ["O 2.135", "O 2.135", "O 2.205", "O 2.205", "O 2.228", "O 2.228"], "atoms_near_the_dopant_ang": ["B 0.000 0.000 0.000", "O 0.969 0.706 -0.716", "O -0.585 0.478 1.189", "O -0.619 -1.129 -0.590", "In -2.109 -0.435 -2.130", "O 2.155 -2.033 -0.825", "In -2.092 2.134 0.786", "O 2.209 1.122 1.870", "In 0.413 2.400 -2.028", "O -0.663 0.902 -3.109", "O -3.088 0.990 -0.750", "In 0.540 -2.607 -2.023", "O 1.730 -1.917 2.196", "In 0.557 1.734 2.961", "O -1.128 3.274 -0.725", "In -2.041 -2.984 0.172", "In -2.028 -0.484 2.992", "In 2.993 2.075 0.255", "In 3.028 -0.561 -1.987", "O -0.649 3.226 2.039", "O -2.986 -1.862 1.674", "O 1.651 3.538 -0.621", "O -1.072 -1.872 -3.362", "O -3.420 -1.789 -1.079", "O -3.399 0.896 2.034", "O 1.694 -1.414 -3.485"], "other_forms": [{"energy_over_it_eV": 0.24, "site": "In 8b, beside 6 O", "point_group": "3", "keeps_the_site's_symmetry": false, "dopant's_move_ang": 1.04, "bonds_ang": ["O 1.410", "O 1.410", "O 1.410", "O 3.017", "O 3.017", "O 3.017"]}, {"energy_over_it_eV": 0.45, "site": "In 8b, beside 6 O", "point_group": "1", "keeps_the_site's_symmetry": false, "dopant's_move_ang": 1.13, "bonds_ang": ["O 1.382", "O 1.393", "O 1.424", "O 3.125", "O 3.200", "O 3.267"]}, {"energy_over_it_eV": 1.27, "site": "In 24d, beside 6 O", "point_group": "2", "keeps_the_site's_symmetry": true, "dopant's_move_ang": 1.15, "bonds_ang": ["O 1.270", "O 1.270", "O 2.899", "O 2.899", "O 3.211", "O 3.211"]}], "notes": ["Another site or form lies close, and the other methods might prefer it."]}, "lattice_strain": {"method": "r²SCAN in VASP 6.6.1 (our patched build): the doped cell's stress, less the undoped cell's and corrected for the plane waves' cutoff and the forces left on its atoms, over the host's stiffness. This is the strain that would free the cell, to first order, averaged over the dopant's orientations. It includes the free carriers' own effect. The bands below are at the undoped lattice, and the gap's further change is the undoped host's under this strain, in r²SCAN.", "known_error": "Against measured lattices, for 17 dopants in Si, Ge, diamond, GaAs, GaSb and two oxides, the median error in the strain over the dopants' density was 0.25 Å³, or 9%, with every sign right, which passed our check. In those oxides, Nb's in SrTiO₃ was 1% too large, and Sn's in In₂O₃ 37% too small. It has no layered host.", "mean_linear_strain_percent": -0.154, "linear_strain_over_the_dopants'_density_ang3": -1.62, "gap's_further_change_eV": 0.026}, "bands": {"method": "Each method is a self-consistent run in VASP 6.6.1 (our patched build) on the structure above, with a Gaussian smearing of 0.08 eV and no spin–orbit coupling. Our own script unfolds its orbitals by projecting them on the host's Bloch states. A doped cell's band edge is where most of the weight of the host's edge state has gone, so the dopant's own states may lie in the gap beyond it. Where the dopant splits degenerate states, an edge or valley is the mean of those that fold onto one k-point of the cell. Changes are from the same cell with no dopant, and an edge's own shift is against the mean potential at the cores of the host's atoms beyond the dopant's neighbours. A share on an atom is that of the weight within all the atoms' spheres. Carriers count as free where over half of their orbital (or 35%, if that gives a whole number of them) lies on the host's few states nearest the edge, or nearly all on its nearest dozen, and the edge itself holds some. Two filled orbitals that share one such state evenly count as one. The plane waves reach 430 eV, with the PAW files B_GW, In_d_GW and O_GW. The array folds host states near the conduction edge onto each other, and the dopant's self-consistent potential mixes them. The scattering potential is the root-mean-square matrix element between those that first become nearly level, about 1.21 eV from the edge and 0.62 Å⁻¹ apart, times the cell's volume. Where a second band is nearly level at the same wavevector, the mean includes the element with it too, which may be zero by symmetry. In the Born approximation the rate of scattering between them goes as its square. It isn't a mobility, and says nothing of scattering between other states. It's left out where the dopant mixes them strongly with further levels. Levels are from the doped cell's valence edge, and their ranges are over the k-points that were run. The dopant's own are the states with over a quarter of their weight on it, within the energies that were looked at.", "known_error": "For 11 isovalent dopants in tetrahedral hosts and In₂O₃, HSE06's change of gap, with the lattice free, always had the measured sign, and a median error of 0.02 eV, or 18% (15 to 34% in the meta-GGAs). It missed our check on the differences between one host's dopants. In our tests on F in ZnO and Al in Si, a cutoff of 620 eV with finer grids moved the meta-GGAs' change of gap, Fermi level and mass by at most 1%. For Al in 54 atoms of Si, a finer k-mesh moved HSE06's by 3%, 1% and under 1%. The array's shape matters. For 147 dopants in two shapes of cell, scaled to one concentration, r²SCAN's change of gap differed by a median of 0.012 eV (28% of it), and for one in ten by over 0.04 eV, or more than its own size. ", "HSE06, a screened hybrid": {"k_mesh": "2×2×2, shifted off Γ", "spin": "It was run without spin.", "outcome": "It gives no free carriers.", "undoped_gap_eV": 2.587, "gap_change_eV": -0.002, "conduction_edge": {"shift_eV": 0.035, "weight_kept_percent": 94, "on_the_dopant_percent": 0.3}, "valence_edge": {"shift_eV": 0.037, "weight_kept_percent": 83, "on_the_dopant_percent": 0.0, "split_between": [{"shift_eV": -0.167, "weight_percent": 34}, {"shift_eV": 0.099, "weight_percent": 38}, {"shift_eV": 0.233, "weight_percent": 9}]}, "gap_between_the_cell's_filled_and_empty_bands_at_the_k_points_run_eV": 2.32, "conduction_band_at_the_level_that_one_electron_for_each_dopant_would_reach": {"slope_over_the_undoped_band's": 0.97, "with_only_the_seven_nearest_put_down_to_the_array": 0.97, "with_the_array's_own_slowing": 0.96, "weight_kept_percent": 92, "on_the_dopant_percent": 0.3, "on_the_replaced_atom_when_undoped_percent": 1.6}, "scattering_potential_for_electrons_eV_ang3": 77.0, "impurity_bands_in_the_gap": [{"mean_eV": 0.18, "range_eV": [0.11, 0.26], "filled_percent": 100, "on_the_dopant_percent": 0, "on_its_neighbours_percent": 52, "can_hold_electrons": 6}], "energies_looked_at_eV": [-1.0, 6.1], "notes": ["The cell's own gap is narrower than that between these edges, since other states lie between them."]}, "r²SCAN, a meta-GGA": {"k_mesh": "3×3×3, through Γ", "spin": "It was run without spin.", "outcome": "It gives no free carriers.", "undoped_gap_eV": 1.647, "gap_change_eV": 0.016, "conduction_edge": {"shift_eV": 0.033, "weight_kept_percent": 94, "on_the_dopant_percent": 0.3}, "valence_edge": {"shift_eV": 0.017, "weight_kept_percent": 78, "on_the_dopant_percent": 0.0, "split_between": [{"shift_eV": -0.165, "weight_percent": 32}, {"shift_eV": 0.092, "weight_percent": 45}]}, "gap_between_the_cell's_filled_and_empty_bands_at_the_k_points_run_eV": 1.31, "conduction_band_at_the_level_that_one_electron_for_each_dopant_would_reach": {"slope_over_the_undoped_band's": 0.97, "with_only_the_seven_nearest_put_down_to_the_array": 0.96, "with_the_array's_own_slowing": 0.96, "weight_kept_percent": 92, "on_the_dopant_percent": 0.3, "on_the_replaced_atom_when_undoped_percent": 1.7}, "scattering_potential_for_electrons_eV_ang3": 71.0, "impurity_bands_in_the_gap": [{"mean_eV": 0.2, "range_eV": [0.04, 0.35], "filled_percent": 100, "on_the_dopant_percent": 0, "on_its_neighbours_percent": 49, "can_hold_electrons": 8}], "energies_looked_at_eV": [-1.0, 5.2], "notes": ["The cell's own gap is narrower than that between these edges, since other states lie between them."]}, "TASK, a meta-GGA made for band gaps": {"k_mesh": "3×3×3, through Γ", "spin": "It was run without spin.", "outcome": "It gives no free carriers.", "undoped_gap_eV": 2.672, "gap_change_eV": 0.012, "conduction_edge": {"shift_eV": 0.023, "weight_kept_percent": 94, "on_the_dopant_percent": 0.3}, "valence_edge": {"shift_eV": 0.012, "weight_kept_percent": 78, "on_the_dopant_percent": 0.0, "split_between": [{"shift_eV": -0.174, "weight_percent": 33}, {"shift_eV": 0.119, "weight_percent": 38}]}, "gap_between_the_cell's_filled_and_empty_bands_at_the_k_points_run_eV": 2.3, "conduction_band_at_the_level_that_one_electron_for_each_dopant_would_reach": {"slope_over_the_undoped_band's": 0.97, "with_only_the_seven_nearest_put_down_to_the_array": 0.97, "with_the_array's_own_slowing": 0.95, "weight_kept_percent": 92, "on_the_dopant_percent": 0.3, "on_the_replaced_atom_when_undoped_percent": 1.7}, "scattering_potential_for_electrons_eV_ang3": 81.0, "impurity_bands_in_the_gap": [{"mean_eV": 0.23, "range_eV": [0.07, 0.38], "filled_percent": 100, "on_the_dopant_percent": 0, "on_its_neighbours_percent": 51, "can_hold_electrons": 8}], "energies_looked_at_eV": [-1.0, 6.2], "notes": ["The cell's own gap is narrower than that between these edges, since other states lie between them."]}, "LAK, a meta-GGA made for gaps and bonding": {"k_mesh": "3×3×3, through Γ", "spin": "It was run without spin.", "outcome": "It gives no free carriers.", "undoped_gap_eV": 1.913, "gap_change_eV": 0.004, "conduction_edge": {"shift_eV": 0.02, "weight_kept_percent": 94, "on_the_dopant_percent": 0.3}, "valence_edge": {"shift_eV": 0.016, "weight_kept_percent": 78, "on_the_dopant_percent": 0.0, "split_between": [{"shift_eV": -0.169, "weight_percent": 31}, {"shift_eV": 0.104, "weight_percent": 42}]}, "gap_between_the_cell's_filled_and_empty_bands_at_the_k_points_run_eV": 1.523, "conduction_band_at_the_level_that_one_electron_for_each_dopant_would_reach": {"slope_over_the_undoped_band's": 0.97, "with_only_the_seven_nearest_put_down_to_the_array": 0.97, "with_the_array's_own_slowing": 0.96, "weight_kept_percent": 92, "on_the_dopant_percent": 0.3, "on_the_replaced_atom_when_undoped_percent": 1.7}, "scattering_potential_for_electrons_eV_ang3": 74.0, "impurity_bands_in_the_gap": [{"mean_eV": 0.23, "range_eV": [0.05, 0.39], "filled_percent": 100, "on_the_dopant_percent": 0, "on_its_neighbours_percent": 51, "can_hold_electrons": 8}], "energies_looked_at_eV": [-1.0, 5.4], "notes": ["The cell's own gap is narrower than that between these edges, since other states lie between them."]}, "agreement": "The methods agree on the number of free carriers. At the undoped lattice the gap changes by no more than 0.01 eV in HSE06 and LAK, and widens in r²SCAN and TASK."}, "run_times": ["PBEsol relaxation of a doped cell in VASP, 13 runs (80 atoms): 291 to 2,142 s each on 8 vCPUs (AMD EPYC, Intel Xeon).", "r²SCAN relaxation of a doped cell in VASP, 5 runs (80 atoms): 2,631 to 5,690 s each on 32 vCPUs (AMD EPYC, Intel Xeon).", "r²SCAN bands of the doped cell in VASP (80 atoms): 2,055 s on 32 vCPUs (AMD EPYC).", "r²SCAN bands of the undoped cell in VASP (80 atoms): 659 s on 32 vCPUs (AMD EPYC).", "TASK bands of the doped cell in VASP (80 atoms): 2,382 s on 32 vCPUs (Intel Xeon).", "the undoped cell's bands in VASP, with no result: 1,878 s on 32 vCPUs (Intel Xeon).", "TASK bands of the undoped cell in VASP (80 atoms): 966 s on 32 vCPUs (AMD EPYC).", "LAK bands of the doped cell in VASP (80 atoms): 2,749 s on 32 vCPUs (AMD EPYC).", "LAK bands of the undoped cell in VASP (80 atoms): 661 s on 32 vCPUs (Intel Xeon).", "HSE06 bands of the doped cell in VASP (80 atoms): 14,003 s on 32 vCPUs (AMD EPYC).", "HSE06 bands of the undoped cell in VASP (80 atoms): 4,072 s on 32 vCPUs (AMD EPYC).", "r²SCAN stress of the doped cell in VASP (80 atoms): 3,602 s on 32 vCPUs (AMD EPYC).", "r²SCAN stress of the undoped cell in VASP (80 atoms): 1,470 s on 16 vCPUs (AMD EPYC)."]}